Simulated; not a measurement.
{"material": "amorphous SiO₂/largely crystalline HfO₂ with an oxide layer of 75% La and 25% Ba", "family": "dipole layers between amorphous silica and largely crystalline hafnia", "design": {"dopant": "La", "codopant": "Ba", "share": 25}, "added_cations_1e14_per_cm2": {"Ba": 1.81, "La": 5.44}, "method": "Learned potentials made this structure. NEP89 quenched the two films, and PET-MAD relaxed them, and then, with every mass set to 25 u, melted the middle of the stack at 5000 K, held it at 3200 K for 4.5 ps, cooled it to 1400 K in 9 ps and then to 100 K, and relaxed it. r²SCAN at 500 eV (PAW, Γ point, dipole correction) then relaxed it for up to 12 steps, towards 0.12 eV/Å. Atoms tagged 0 stayed where the potentials put them, and those tagged 2 moved as one body. The undoped stacks' and crystalline oxides' values were calculated beforehand in the DFT code, with the same PAW files. A threshold shift is the vacuum step of a blank, which is the same stack with a layer of HfO₂, less this stack's.", "check_against_measurements": "This method missed its check: for six elements, differences between mean shifts were 0.32 V off, where 0.25 was allowed and predicting no change gives 0.44. That supports a large change's direction, and not its size. The other quantities are unchecked. No measured shift was compared for Ba.", "limits": "There is no silicon channel, gate metal or fixed charge, and the layer was put at the interface by hand. The potentials have no explicit long-range electrostatics. PET-MAD's energies favour large dipoles more than r²SCAN's do, so it probably exaggerates differences between layers. The slab's free faces can set its gap. The melt's height is fixed by an assumed volume for each oxide, which the added thickness mostly repeats.", "note": "This is one small glass. Its step scatters from glass to glass by 0.6 to 1.2 V, depending on the layer, so only the mean of many is a prediction. A state's shares are as the DFT code divides it among the atoms, and another division would give other shares.", "zero_of_the_shifts": "The blank only adds HfO₂ to HfO₂, which should shift nothing, yet its vacuum step lies 0.26 ± 0.05 V from that of the stack with no layer, for an unknown cause. So the zero of these shifts is unsure by about that much, and those from the blank were mostly more negative than the measured ones.", "threshold_shift_of_all_cells_V": {"mean": -0.888, "standard_error": 0.074, "cells": 128, "mean_from_the_stack_with_no_layer": -0.624}, "r2SCAN": {"vacuum_step_hafnia_less_silica_eV": -0.871, "slab_gap_eV": 4.32, "highest_filled_state_shares": {"O": 0.93, "Si": 0.01, "Hf": 0.02, "Ba": 0.01, "La": 0.03}, "lowest_empty_state_shares": {"O": 0.39, "Si": 0.0, "Hf": 0.61, "Ba": 0.0, "La": 0.0}, "threshold_shift_V": -0.48, "largest_force_left_eV_per_angstrom": 0.138, "dopants": {"Ba": {"effective_coordination_number": 5.1, "oxygen_bond_angstrom": 2.704, "share_of_its_oxygens_on_Si": 0.4, "share_of_its_oxygens_on_Hf": 0.6}, "La": {"effective_coordination_number": 5.56, "oxygen_bond_angstrom": 2.435, "share_of_its_oxygens_on_Si": 0.58, "share_of_its_oxygens_on_Hf": 0.46}}, "Si_O_Si_bridges": 41, "oxygens_on_one_Si": 13, "O_O_bonds": 0}, "structure_from_the_learned_potentials": {"cell_angstrom": [10.5, 10.5, 29.0], "elements": "O O O O Si O O Si O Si O Si O O O O O Si Si O O Si Si Si O Si O O O Si O O O Si Si O O O Si O Si O O Si O Si O O Si O O O O O Si O O O O O O Si O Si Si O O O Si O O Si O O Hf O O O O O Hf O Hf Hf O O O Hf Hf O Hf Hf O O Hf Hf O O O O O O O O O Hf O O Hf Hf O O O O O O O Hf O O O Hf Hf Hf O Hf Hf O O O Hf O O O Hf O O O Hf O Hf O Hf O O Ba O O Ba O O O La La O La O O La La O La O", "tags": "1110101011001110101010100111111101010000011100000000000110011100111100011122121222121121222221111111221212212122121121211121112222122112211121221111111111111111111", "positions_angstrom": [[3.615, 7.253, 13.373], [7.758, 8.189, 9.545], [10.378, 6.351, 14.09], [5.884, 2.443, 5.314], [10.236, 10.081, 13.073], [0.564, 1.267, 5.229], [5.076, 3.608, 10.261], [8.22, 1.629, 8.114], [8.891, 5.939, 9.014], [4.263, 5.032, 10.18], [4.979, 0.571, 7.08], [3.121, 4.092, 7.497], [5.86, 9.002, 12.918], [2.964, 8.164, 9.448], [0.05, 6.185, 16.62], [8.508, 2.124, 5.075], [8.598, 2.092, 9.632], [9.2, 8.319, 5.692], [1.47, 8.04, 8.805], [8.0, 7.351, 5.086], [5.627, 1.01, 9.624], [5.835, 0.018, 8.333], [0.773, 10.39, 10.495], [1.862, 1.843, 8.592], [3.276, 1.653, 5.446], [4.424, 7.697, 8.901], [9.869, 2.701, 11.979], [3.244, 4.88, 8.91], [10.486, 4.107, 9.846], [9.786, 7.109, 12.786], [10.113, 6.212, 11.455], [2.145, 10.342, 11.214], [7.012, 6.582, 7.362], [10.207, 5.731, 9.905], [3.934, 6.487, 5.984], [0.904, 6.586, 9.23], [9.583, 1.3, 7.311], [5.411, 6.386, 5.29], [4.66, 1.943, 6.264], [0.157, 7.94, 5.042], [6.974, 6.236, 5.761], [0.039, 1.375, 16.372], [3.144, 1.941, 9.55], [9.91, 2.694, 10.409], [1.915, 0.639, 7.5], [9.534, 1.0, 5.708], [1.792, 3.168, 7.629], [2.84, 7.321, 5.125], [8.152, 7.243, 8.323], [7.395, 0.229, 7.926], [2.162, 9.77, 5.239], [4.149, 7.168, 7.426], [7.429, 4.682, 5.443], [3.195, 5.057, 6.209], [1.643, 8.293, 5.622], [4.454, 1.528, 11.912], [5.015, 6.481, 9.84], [9.048, 9.944, 5.44], [7.467, 2.858, 7.356], [0.547, 9.248, 9.394], [8.22, 7.449, 12.837], [4.566, 2.028, 10.411], [4.41, 3.12, 7.353], [1.981, 0.748, 5.854], [3.805, 5.64, 13.2], [0.617, 1.526, 9.712], [5.358, 9.04, 8.803], [5.277, 5.202, 13.76], [7.337, 3.072, 5.748], [9.196, 7.953, 7.294], [1.437, 8.235, 7.219], [9.72, 5.473, 15.364], [3.113, 9.516, 15.041], [0.351, 8.459, 20.23], [2.154, 0.472, 23.53], [0.402, 6.871, 23.954], [5.862, 3.549, 18.009], [2.158, 9.719, 21.946], [6.582, 0.992, 19.345], [5.655, 9.726, 21.942], [9.154, 0.474, 23.528], [5.655, 7.2, 22.143], [9.32, 9.875, 19.868], [5.654, 0.476, 23.526], [3.6, 5.42, 18.996], [8.991, 0.766, 18.459], [5.654, 1.95, 22.136], [7.459, 2.268, 18.12], [7.406, 8.313, 22.426], [7.405, 4.431, 23.899], [5.654, 5.726, 23.531], [0.406, 3.059, 22.428], [3.906, 4.43, 23.902], [9.263, 3.327, 18.215], [7.338, 7.677, 18.38], [0.397, 1.824, 18.306], [5.52, 8.805, 18.284], [0.371, 3.19, 20.312], [7.419, 1.672, 16.254], [2.1, 8.005, 18.214], [0.405, 4.429, 23.899], [9.155, 7.194, 22.133], [0.465, 9.148, 15.779], [7.408, 6.873, 23.953], [7.459, 8.782, 20.19], [7.406, 3.063, 22.425], [2.155, 7.192, 22.14], [0.9, 0.482, 13.703], [3.904, 8.311, 22.43], [9.31, 4.522, 19.804], [7.405, 9.681, 23.901], [0.403, 9.678, 23.896], [7.424, 3.648, 20.197], [2.155, 1.942, 22.138], [3.724, 0.479, 19.842], [3.819, 8.409, 20.266], [3.903, 6.872, 23.958], [5.516, 4.458, 19.72], [9.156, 1.945, 22.138], [9.955, 10.461, 11.438], [3.946, 3.316, 20.36], [2.174, 4.204, 19.782], [3.904, 3.062, 22.428], [4.086, 7.29, 18.379], [0.672, 5.637, 19.588], [2.178, 9.788, 19.665], [2.154, 5.722, 23.531], [5.654, 4.478, 21.944], [3.904, 1.622, 23.954], [3.906, 9.68, 23.903], [1.728, 0.291, 15.825], [7.404, 1.623, 23.951], [9.152, 9.722, 21.943], [7.362, 8.119, 16.437], [5.422, 10.048, 19.88], [9.156, 4.472, 21.942], [0.405, 1.62, 23.957], [1.888, 0.298, 17.857], [0.195, 7.183, 18.431], [4.084, 6.79, 16.465], [9.154, 5.725, 23.525], [5.952, 6.325, 19.021], [0.406, 8.308, 22.425], [2.157, 4.471, 21.946], [2.644, 4.928, 14.104], [7.725, 3.124, 14.175], [8.76, 6.25, 18.923], [8.758, 10.252, 13.675], [3.806, 3.918, 16.39], [8.111, 5.534, 15.256], [3.535, 5.193, 11.616], [0.527, 0.518, 19.973], [2.061, 7.449, 15.272], [6.318, 7.201, 14.56], [1.884, 3.2, 18.119], [7.483, 9.301, 11.521], [0.187, 8.495, 12.838], [2.624, 1.99, 15.119], [1.265, 3.001, 13.667], [8.841, 10.125, 16.161], [9.268, 8.672, 18.206], [3.713, 9.89, 12.869], [10.165, 3.956, 15.003]]}, "structure_after_r2SCAN": {"cell_angstrom": [10.5, 10.5, 29.0], "elements": "O O O O Si O O Si O Si O Si O O O O O Si Si O O Si Si Si O Si O O O Si O O O Si Si O O O Si O Si O O Si O Si O O Si O O O O O Si O O O O O O Si O Si Si O O O Si O O Si O O Hf O O O O O Hf O Hf Hf O O O Hf Hf O Hf Hf O O Hf Hf O O O O O O O O O Hf O O Hf Hf O O O O O O O Hf O O O Hf Hf Hf O Hf Hf O O O Hf O O O Hf O O O Hf O Hf O Hf O O Ba O O Ba O O O La La O La O O La La O La O", "tags": "1110101011001110101010100111111101010000011100000000000110011100111100011122121222121121222221111111221212212122121121211121112222122112211121221111111111111111111", "positions_angstrom": [[3.224, 6.916, 13.31], [7.726, 8.168, 9.533], [9.688, 6.229, 13.942], [5.884, 2.443, 5.314], [9.845, 9.958, 12.842], [0.564, 1.267, 5.229], [5.1, 3.674, 10.161], [8.22, 1.629, 8.114], [8.877, 5.886, 8.882], [4.183, 5.038, 10.149], [4.979, 0.571, 7.08], [3.121, 4.092, 7.497], [5.323, 9.099, 12.928], [2.92, 8.183, 9.43], [-0.627, 6.087, 16.41], [8.508, 2.124, 5.075], [8.572, 2.12, 9.609], [9.2, 8.319, 5.692], [1.426, 8.041, 8.806], [8.0, 7.351, 5.086], [5.625, 1.028, 9.61], [5.835, 0.018, 8.333], [0.677, 10.399, 10.449], [1.862, 1.843, 8.592], [3.276, 1.653, 5.446], [4.372, 7.706, 8.909], [9.82, 2.663, 11.902], [3.211, 4.929, 8.859], [10.485, 4.089, 9.763], [9.25, 6.999, 12.588], [9.804, 6.084, 11.366], [2.028, 10.398, 11.22], [7.012, 6.582, 7.362], [10.136, 5.692, 9.839], [3.934, 6.487, 5.984], [0.85, 6.609, 9.283], [9.583, 1.3, 7.311], [5.411, 6.386, 5.29], [4.66, 1.943, 6.264], [0.157, 7.94, 5.042], [6.974, 6.236, 5.761], [-0.33, 1.402, 15.974], [3.145, 1.955, 9.565], [9.907, 2.697, 10.345], [1.915, 0.639, 7.5], [9.534, 1.0, 5.708], [1.792, 3.168, 7.629], [2.84, 7.321, 5.125], [8.152, 7.243, 8.323], [7.395, 0.229, 7.926], [2.162, 9.77, 5.239], [4.149, 7.168, 7.426], [7.429, 4.682, 5.443], [3.195, 5.057, 6.209], [1.643, 8.293, 5.622], [4.604, 1.698, 11.901], [4.925, 6.511, 9.903], [9.048, 9.944, 5.44], [7.467, 2.858, 7.356], [0.522, 9.275, 9.329], [7.687, 7.339, 12.558], [4.598, 2.103, 10.364], [4.41, 3.12, 7.353], [1.981, 0.748, 5.854], [3.31, 5.311, 13.103], [0.594, 1.531, 9.67], [5.326, 9.054, 8.842], [4.707, 4.812, 13.796], [7.337, 3.072, 5.748], [9.196, 7.953, 7.294], [1.437, 8.235, 7.219], [8.932, 5.442, 15.211], [2.615, 9.234, 14.947], [-0.33, 8.375, 19.929], [1.501, 0.34, 23.2], [-0.252, 6.738, 23.624], [5.229, 3.325, 17.772], [1.504, 9.586, 21.616], [6.227, 0.708, 19.145], [5.002, 9.594, 21.612], [8.5, 0.341, 23.198], [5.001, 7.067, 21.813], [8.627, 9.822, 19.528], [5.001, 0.343, 23.197], [2.988, 5.312, 18.734], [8.482, 0.665, 17.999], [5.001, 1.817, 21.807], [6.874, 2.111, 17.852], [6.752, 8.18, 22.096], [6.752, 4.298, 23.569], [5.001, 5.593, 23.201], [-0.247, 2.926, 22.098], [3.252, 4.297, 23.573], [8.622, 3.225, 17.898], [6.706, 7.562, 18.061], [-0.189, 1.748, 18.004], [4.863, 8.675, 17.977], [-0.259, 3.062, 19.962], [6.756, 1.543, 15.985], [1.471, 7.903, 17.946], [-0.249, 4.296, 23.569], [8.502, 7.062, 21.803], [-0.114, 9.012, 15.582], [6.754, 6.74, 23.623], [6.806, 8.586, 19.888], [6.752, 2.93, 22.095], [1.501, 7.059, 21.81], [0.502, 0.282, 13.567], [3.25, 8.178, 22.1], [8.673, 4.421, 19.481], [6.752, 9.548, 23.571], [-0.25, 9.546, 23.567], [6.793, 3.508, 19.888], [1.501, 1.809, 21.808], [3.14, 0.341, 19.539], [3.192, 8.283, 19.969], [3.249, 6.739, 23.628], [4.878, 4.337, 19.424], [8.502, 1.812, 21.809], [9.775, 10.432, 11.247], [3.29, 3.189, 20.032], [1.535, 4.121, 19.462], [3.251, 2.929, 22.098], [3.448, 7.167, 18.078], [0.028, 5.54, 19.305], [1.547, 9.674, 19.405], [1.501, 5.589, 23.202], [5.001, 4.345, 21.614], [3.251, 1.489, 23.624], [3.253, 9.547, 23.573], [1.235, 0.027, 15.662], [6.75, 1.49, 23.622], [8.499, 9.59, 21.613], [6.695, 8.183, 16.151], [4.823, 9.899, 19.57], [8.502, 4.339, 21.612], [-0.249, 1.487, 23.627], [1.29, 0.224, 17.652], [-0.447, 7.111, 18.168], [3.475, 6.597, 16.195], [8.501, 5.592, 23.196], [5.33, 6.172, 18.646], [-0.248, 8.175, 22.095], [1.504, 4.338, 21.617], [2.027, 4.646, 13.869], [6.816, 3.194, 13.96], [8.121, 6.15, 18.636], [8.34, 10.192, 13.358], [3.321, 3.69, 16.13], [7.336, 5.618, 15.159], [3.298, 5.002, 11.485], [-0.139, 0.407, 19.679], [1.46, 7.236, 14.934], [5.494, 7.16, 14.421], [1.26, 3.164, 17.757], [6.965, 9.253, 11.455], [-0.301, 8.352, 12.673], [2.4, 1.564, 14.811], [0.472, 2.778, 13.953], [8.23, 10.015, 15.826], [8.608, 8.586, 17.908], [3.383, 10.456, 13.097], [9.213, 3.888, 14.894]]}, "run_times": ["melt and quench of 2 cells with the learned potential PET-MAD, 64 runs (163 atoms): 2,052 to 6,384 s each on 4 vCPUs (AMD EPYC, Intel Xeon).", "r²SCAN relaxation, 128 runs (163 atoms): 150 to 1,364 s each on 16 vCPUs (AMD EPYC, Intel Xeon).", "HSE06 single point, 4 runs (163 atoms): 572 to 714 s each on 16 vCPUs (AMD EPYC)."]}